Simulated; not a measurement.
{"formula": "TlS", "space_group": "I4/mcm", "property": "relaxed structure and ground state", "method": {"name": "BLYP", "program": "dft", "in_general": "The crystal is relaxed with density functional theory in a plane-wave PAW code, using BLYP, a GGA functional, with spin. DFT starts from a learned potential's guess (PET-MAD or PET-OMat) where that lies near the starting structure, and from the starting structure too where the guess goes far. A few collinear magnetic orders are tried wherever a moment survives, and the relaxation keeps the starting symmetry unless such an order lowers it. All this is at 0 K, for perfectly ordered crystals, without zero-point energy, spin–orbit coupling, a Hubbard U or long-range dispersion forces.", "caveats": ["Spin–orbit coupling, which is left out, may narrow or close this gap. In our tests on 202 insulators with thallium, pooled over methods from PBE and r²SCAN to hybrids and G₀W₀, it took 0.15 eV off the gap in the median, and up to 1.0."]}, "structure": {"cell": {"a": 8.331, "c": 7.172}, "sites": [["Tl", "4a", 0, 0, 0.25], ["Tl", "4b", 0, 0.5, 0.25], ["S", "8h", 0.1652, 0.6652, 0]], "relaxed_in": "BLYP", "starting_structure": "a measured one from the Crystallography Open Database", "before_relaxation": {"space_group": "I4/mcm", "cell": {"a": 7.786, "c": 6.8}, "sites": [["Tl", "4a", 0, 0, 0.25], ["Tl", "4b", 0, 0.5, 0.25], ["S", "8h", 0.179, 0.679, 0]]}}, "values": {"volume_Å3_per_atom": 31.11, "density_g_per_cm3": 6.31, "formation_energy_eV_per_atom": -0.227, "band_gap_eV": 0.94, "least_direct_gap_eV": 1.24, "magnetic_order": "none"}, "measured": ["Measured at an unlisted temperature: a = 7.786 Å and c = 6.800 Å (Hahn and Klingler, Zeitschrift für anorganische und allgemeine Chemie 260, 110, 1949; COD 1538054). The relaxed volume is 20.8% larger. In the measured cell, the relaxed fractional coordinates put every atom within 0.16 Å of its measured place."], "notes_on_the_results": {"notes": ["Relaxed TlS: space group I4/mcm, 8 atoms in the primitive cell, 31.11 Å³ per atom, 6.31 g/cm³", "Neighbours: Tl1 has 2 Tl at 3.59 Å (180° apart). Tl2 has 4 S at 2.65 Å [TlS₄ tetrahedron, angles 95 to 117°]. S has 2 Tl at 2.65 Å (85° apart).", "The strongest bonds, judged by their lengths, form chains, and the shortest contact between those is Tl–S at 3.59 Å.", "Formation energy: −0.227 eV per atom, from hcp Tl (space group P6_3/mmc) and orthorhombic S₈ (space group Fddd).", "Magnetism: no moments survive from a start with parallel spins.", "Band gap (BLYP): 0.94 eV, indirect, from the zone-boundary point k = (1, 0, 0) to a point near k = (0.5, 0.5, 0.24). The least direct gap is 1.24 eV, at the zone-boundary point k = (1, 0, 0). Spin–orbit coupling, which is left out, may narrow or close this gap. In our tests on 202 insulators with thallium, pooled over methods from PBE and r²SCAN to hybrids and G₀W₀, it took 0.15 eV off the gap in the median, and up to 1.0. Here k is in the reciprocal axes of the conventional cell."]}, "run_times": {"this_calculation": ["BLYP single point (8 atoms, 45 k-points, spin-polarised): 15 s on 4 vCPUs (Intel Xeon).", "BLYP relaxation, 2 runs (8 atoms): 21 s (192 k-points, 2 steps) and 68 s (5×5×5 k-mesh, 9 steps) on 4 vCPUs (Intel Xeon).", "BLYP single point with band energies, 3 runs (8 atoms, 45 k-points): from 7 s (bands at 9 k-points) to 10 s (bands at 35 k-points) on 4 vCPUs (Intel Xeon), summing to 24 s.", "Together these used 8.5 vCPU-minutes."]}}